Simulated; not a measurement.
{"formula": "Zn3(VO)2(PO4)4", "space_group": "Fmm2", "property": "effective masses", "method": {"name": "r²SCAN without spin–orbit coupling or phonons, as the bare bands' conductivity masses, averaged over each edge's carriers at 300 K", "program": "The DFT code and BoltzTraP2 26.3.1"}, "notes": ["A carrier's mass is the harmonic mean over directions.", "The distance to the next band is the least at one k-point, among the states within 0.1 eV of the edge.", "A density-of-states mass gives the effective density of states at 300 K, and can lie under the conductivity mass where a band isn't parabolic.", "Values are capped at 50 mₑ. A heavier mass is only rough, and the interpolation's noise can make it far too light.", "Coordinates of k are in the reciprocal axes of the conventional cell.", "The remaining notes are on the crystal's structure and ground state.", "The gap in r²SCAN is typically 20 to 30% too narrow, by our tests."], "caution": "Some of these results are doubtful; see the notes after them.", "structure": {"cell": {"a": 12.156, "b": 12.318, "c": 9.282}, "sites": [["Zn", "4a", 0, 0, 0], ["Zn", "8c", 0, 0.1189, 0.3936], ["V", "8b", 0.25, 0.25, 0.2121], ["P", "8c", 0, 0.1889, 0.7411], ["P", "8d", 0.1954, 0, 0.2383], ["O", "8b", 0.25, 0.25, 0.0437], ["O", "8c", 0, 0.1161, 0.8673], ["O", "8c", 0, 0.1416, 0.5935], ["O", "8d", 0.1109, 0, 0.3637], ["O", "8d", 0.1398, 0, 0.0939], ["O", "16e", 0.0985, 0.2274, 0.2623], ["O", "16e", 0.2318, 0.1027, 0.7586]], "relaxed_in": "r²SCAN", "starting_structure": "a calculated one from the Materials Project"}, "values": {"electron_mass_mₑ": 3.3, "electron_masses_by_direction_mₑ": {"along b": 2.2, "along a": 2.4, "along c": "over 50"}, "electron_density_of_states_mass_mₑ": 4.4, "effective_density_of_conduction_states_at_300_K_per_cm3": 2.3e+20, "conduction_bottom_at": "zone-boundary point k = (0, 0, 1)", "distance_to_the_next_conduction_band_eV": 0.18, "hole_mass_mₑ": 13, "hole_masses_by_direction_mₑ": {"along a": 8.2, "along b": 15, "along c": 20}, "hole_density_of_states_mass_mₑ": 8.7, "effective_density_of_valence_states_at_300_K_per_cm3": 6.4e+20, "valence_top_at": "Γ", "distance_to_the_next_valence_band_eV": 0.07}, "ground_state": {"method": "r²SCAN", "program": "dft", "energy_above_hull_meV_per_atom": 48, "magnetic_order": "none"}, "notes_on_the_results": {"notes": ["Electrons, whose edge lies at the zone-boundary point k = (0, 0, 1): 2.17 mₑ along b, 2.38 along a and 54 along c, with a harmonic mean of 3.33. Their density-of-states mass, with all bands and valleys, is 4.41 mₑ. At the edge's own wavevector, the next band lies 0.35 eV higher. Among the states within 0.1 eV of the edge, that vertical distance falls to about 0.18 eV.", "The gap of these bands, 1.73 eV, is well under HSE06's with spin–orbit coupling, 3.10, so their edges may be other states than the real ones, or have other shapes.", "The remaining notes are on the crystal's structure and ground state.", "The crystal's relaxation began in space group Cm with 27 atoms in the primitive cell, and ended within 0.03 Å of the higher symmetry of space group Fmm2."], "on_the_method": {"known_error": "We have no test on bands as narrow as its electrons' and holes', whose masses depend strongly on the functional, and whose real carriers often hop as small polarons."}}, "run_times": {"this_property": ["r²SCAN single point with band energies, 5 runs (27 atoms, 3×3×3 k-mesh): from 14 s (bands at 54 k-points) to 46 s (bands at 320 k-points) on 16 vCPUs (AMD EPYC), summing to 2.9 min.", "BoltzTraP2, band interpolation and Boltzmann transport (27 atoms, 8 bands, 405 irreducible k-points): 7 s on 4 vCPUs (AMD EPYC).", "Together these used 46 vCPU-minutes."]}}